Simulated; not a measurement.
{"formula": "Na3CrV2Se6", "space_group": "C2/m", "property": "refractive index and optical absorption", "method": {"name": "r²SCAN by independent particles, moved to HSE06's gap, without excitons, local fields, phonons or spin–orbit coupling", "program": "dft", "known_error": "We have no test on magnets, and in our tests on 54 other crystals with direct gaps over 1.2 eV, it missed the refractive index measured below the gap by 3% on average."}, "notes": ["HSE06 can open a false gap in a magnetic chalcogenide, pnictide or intermetallic compound of V, Cr, Fe, Co or Ni that is really a metal, or make a real gap far too wide: in one of our tests three times the measured one.", "The onsets share the error of HSE06's gap. In our tests on 44 magnetic insulators of 3d metals, HSE06 missed the measured gap, mostly an edge of absorption, by 0.7 eV on average, and was usually too wide.", "Coordinates of k are in the reciprocal axes of the conventional cell.", "The remaining notes are on the crystal's structure and ground state.", "r²SCAN can choose the wrong magnetic order, or give one to a crystal that really has none."], "caution": "Some of these results are doubtful; see the notes after them.", "values": {"refractive_index_at_long_wavelengths": 3.05, "electronic_permittivity": 9.28, "refractive_index_at_589_nm": 2.65, "refractive_index_at_589_nm_by_polarisation": {"at 13° from a": 2.57, "at 31° from c": 2.65, "along b": 2.75}, "birefringence_at_long_wavelengths": 0.792, "birefringence_at_589_nm": 0.178, "abbe_number": null, "onset_of_direct_absorption_at_1_per_μm_eV": 1.18, "onset_above_band_gap_eV": 0.06, "onset_of_direct_absorption_at_10_per_μm_eV": 1.23, "direct_absorption_at_589_nm_per_μm": 8.0, "efficiency_of_an_ideal_solar_cell_0.5_μm_thick_by_direct_absorption_percent": 31.8}, "structure": {"cell": {"a": 6.539, "b": 11.224, "c": 7.171, "beta": 107.68}, "sites": [["Na", "2a", 0, 0, 0], ["Na", "4g", 0, 0.3306, 0], ["Cr", "2d", 0, 0.5, 0.5], ["V", "4h", 0, 0.1624, 0.5], ["Se", "4i", 0.2412, 0, 0.7088], ["Se", "8j", 0.2317, 0.334, 0.7052]], "relaxed_in": "r²SCAN", "starting_structure": "a calculated one from the Alexandria database"}, "ground_state": {"method": "r²SCAN", "program": "dft", "energy_above_hull_meV_per_atom": 3, "magnetic_order": "ferromagnetic", "kind_of_order_is_decided_in_this_method": false}, "notes_on_the_results": {"notes": ["Every transition is moved up by 0.95 eV, which makes the least direct gap 1.12 eV, as in HSE06. That is also its band gap.", "The transition across r²SCAN's least direct gap, at the zone-boundary point k = (0, 1, 0), is weak: its Kane energy 2|p|²/m is 0.02 eV, as a mean over polarisations. The first transition at that point whose mean Kane energy is 1 eV or more lies 2.51 eV higher.", "Some polarisation reaches 1 per μm at 1.14 eV, and at 1.33 eV all of them do, a spread of 0.20 eV. The first polarisation lies at 4° from a and the last perpendicular to the ab plane, 84° apart.", "Up to 8 eV, the mean ε₂, smoothed by 0.1 eV, has peaks of 11 at 1.3 eV and 8.5 at 5.2 eV.", "Light of 589 nm lies above the direct gap, so the index there is the real part of a complex one, which we haven't tested and which can change fast with the wavelength. The mean index rises by 0.3522 from 656 to 486 nm, for an Abbe number of 4.7, which doesn't count, since the crystal absorbs at or near those wavelengths.", "Sunlight (AM1.5G) offers 43.9 mA/cm² above the band gap of 1.12 eV, of which a film 500 nm thick on a mirror, with no reflection at its front, absorbs 41.9. With only the radiative loss of a perfect absorber with that gap, a film's efficiency would be 31.8%. That is as uncertain as the absorption near the edge.", "The shift exceeds the gap that it corrects, so the strength of the absorption near the edge is uncertain. Where that absorption is strong, the index is uncertain too, even at long wavelengths. In a magnet one shift for all transitions is crude, and those within an ion's own shell, which colour many such crystals, are missing.", "The remaining notes are on the crystal's structure and ground state.", "The magnetic order is undecided, since the lowest states are too close to rank with confidence.", "Calculated moments can open a gap as narrow as this crystal's in one that is really a metal, as r²SCAN's do in TaSe₂, though a real gap may also be wider."]}, "run_times": {"this_property": ["HSE06 single point with band energies (12 atoms, 30 k-points, bands at 8 k-points, spin-polarised): 86 s on 16 vCPUs (Intel Xeon).", "r²SCAN single point with independent-particle optics (12 atoms, 8×8×8 k-mesh, 149 bands, k·p interpolation between the k-points, spin-polarised): 3.9 min on 16 vCPUs (Intel Xeon).", "r²SCAN single point with independent-particle optics (12 atoms, 8×8×8 k-mesh, 1 k-point for the optics, 31 empty bands, spin-polarised): 2.9 min on 16 vCPUs (Intel Xeon).", "Together these used 2.2 vCPU-hours."]}}